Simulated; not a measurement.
{"formula": "LiBa4CuO4(CO3)2", "space_group": "I-42m", "property": "spin–orbit splittings at the band edges", "method": {"name": "r²SCAN with spin–orbit coupling", "program": "dft", "known_error": "In our tests on 11 semiconductors with no atom heavier than tellurium, r²SCAN's split-off energies were typically 5% under the measured ones (in Carrier and Wei, arXiv:cond-mat/0403409), while its gaps are usually too narrow, and its spin splittings have had only one test against measurement (Sakano et al., arXiv:1205.3005)."}, "notes": ["The bands, and so the gap, were made self-consistent with spin–orbit coupling, with no atom moved.", "Coordinates of k are in the reciprocal axes of the conventional cell.", "The remaining notes are on the crystal's structure and ground state.", "In our tests on oxides and fluorides of Cu or Ag that is beyond divalent, the gap in r²SCAN was typically 45 to 65% narrower than HSE06's, which may itself be too wide."], "structure": {"cell": {"a": 5.761, "c": 15.256}, "sites": [["Li", "2a", 0, 0, 0], ["Ba", "8h", 0, 0.5, 0.1178], ["Cu", "2b", 0, 0, 0.5], ["C", "4e", 0, 0, 0.2262], ["O", "4e", 0, 0, 0.1409], ["O", "8i", 0.1381, 0.1381, 0.2666], ["O", "8i", 0.2269, 0.2269, 0.5015]], "relaxed_in": "r²SCAN", "starting_structure": "a calculated one from the Materials Project"}, "values": {"r²SCAN_gap_without_the_coupling_eV": 1.43, "r²SCAN_gap_with_the_coupling_eV": 1.43, "valence_top_at": "zone-boundary point k = (0, 0, 1)", "conduction_bottom_at": "zone-boundary point k = (0.5, 0.5, 0)", "valence_spin_splitting_meV": 0, "valence_spin_splitting_coefficient_α_eV_Å": "under 0.05", "conduction_spin_splitting_meV": 0, "conduction_spin_splitting_coefficient_α_eV_Å": "under 0.05"}, "ground_state": {"method": "r²SCAN", "program": "dft", "energy_above_hull_meV_per_atom": 0, "magnetic_order": "none"}, "notes_on_the_results": {"notes": ["Without the coupling, neither edge is a threefold level that lies clear of the other bands, so no split-off energy is given.", "Spins at the valence edge: the band's two branches lie within 1 meV of each other. Near the zone-boundary point k = (0, 0, 1) they have no splitting that is linear in k, or one with a coefficient under 0.05 eV Å.", "Spins at the conduction edge: the band's two branches lie within 1 meV of each other. Near the zone-boundary point k = (0.5, 0.5, 0) they have no splitting that is linear in k, or one with a coefficient under 0.05 eV Å."]}, "run_times": {"this_property": ["r²SCAN+SOC single point with band energies (18 atoms, 32 k-points, with a search for the band edges over many further k-points): 44 s on 16 vCPUs (AMD EPYC)."]}}